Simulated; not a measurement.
{"material": "YAu on GaN(000-1)", "family": "contacts to nitride semiconductors", "design": {"semiconductor": "GaN", "face": "(000-1)", "contact": "YAu"}, "name": "YAu on GaN(000-1)", "semiconductor": "GaN", "semiconductor_face": "(000-1)", "contact": "YAu", "contact_structure": "relaxed from COD 1510318", "contact_space_group": "Pm-3m", "spin": "none, so any magnetic order is left out", "terminating_element": null, "segregated_element": null, "method": "Periodic cells of alternating semiconductor and contact, each with two interfaces and its own orientation of the contact, which takes the strain. The learned potential PET-MAD chose each cell's endings and arrangement. Our DFT code then relaxed all but the semiconductor's middle in r²SCAN (PAW, 480 eV). A barrier joins r²SCAN's Fermi level to the bulk's HSE06 band edges through the electrostatic potential in that middle, with spin–orbit coupling in the valence edge. It is the named face's, and the interface energy is the mean of that face's and the opposite one's. The interface energy is against the bulk semiconductor and the strained contact, whose strain energy is the learned potential's, at the chemical potentials given, which are in the middle of any range that is left free, and against the pure element for any added atoms. That with no reservoir has each cell at the potentials that favour it least, of those that the two crystals allow. A relaxation has settled once its forces are under 0.12 eV/Å and the next step promises under 0.03 eV, or once they are under 0.35 eV/Å and two steps have gained under 0.03 eV.", "check_against_measurements": {"summary": "This method failed its comparison with measurements on such contacts. Against published electron barriers of 13 contacts on GaN and AlN, it was 1.16 eV off (root mean square), though studies of n-type and p-type layers differ by more than that among themselves. Within one study, the difference between two contacts was 1.00 eV off, which is worse than the 0.42 eV of predicting none. AlGaN₂, BN, most compounds and interface energies are unchecked. That comparison came before the search was made to favour stoichiometric faces, and a rerun of most of its cases was still worse than predicting none. The calculated gaps of GaN and AlN are 3.15 and 5.61 eV, against a measured 3.43 (Liu et al., MRS Proceedings) and 6.02 (Physical Review B 82, 075208, 2010). So these values are this method's, and aren't known to be a real contact's.", "properties": {}}, "notes": ["on this polar face the barrier is rough, as the potential's slope in the semiconductor's middle is followed in a straight line to the face", "every interface is clean and at 0 K; the search lets the outer 3 to 4 Å of each crystal mix, which for a reactive metal can take up most or all of the contact, as that may be only 11 Å thick", "the search is short and can miss the lowest arrangement, and the barriers have no image lowering or band bending", "the k-mesh is shifted to leave out the zone's centre, so states at a band's very edge aren't sampled; a negative barrier means that the Fermi level lies in the band, and its size is rough", "VASP supplied the band edges' small steps from the k-mesh to the true extrema, and the spin–orbit shift", "in choosing the cells, any more or less N than a stoichiometric face has was priced at whichever end of the semiconductor's range of chemical potentials favours it least", "the search could add or remove outer atoms, so the element that meets the contact needn't be the one that usually ends this face"], "caution": "Some of these results are doubtful; see the notes after them.", "electron_barrier_eV": 1.0, "hole_barrier_eV": 2.15, "hse06_band_gap_eV": 3.15, "interface_energy_J_per_m2": 0.68, "interface_energy_with_no_reservoir_J_per_m2": 1.46, "values_are": "means over the cells", "cells_without_a_result": 0, "barrier_standard_error_eV": 0.27, "barrier_standard_error_is": "from the 0.27 eV by which such a contact's cells usually scatter", "chemical_potentials_against_the_elements_eV": {"Ga": -0.65, "N": -0.65, "Y": -0.94, "Au": -0.94}, "cells": [{"contact_face": "(111)", "contact_strains_percent": [-3.9, -3.9], "area_angstrom2": 61.6, "formula": "Au18Ga60N62Y23", "electron_barrier_eV": 1.0, "hole_barrier_eV": 2.15, "interface_energy_J_per_m2": 0.68, "rough_electron_barrier_at_the_opposite_face_eV": 0.49, "k_mesh": [4, 4, 1], "largest_force_eV_per_angstrom": 0.079, "relaxation_settled": true, "thickest_mixed_layer_angstrom": 2.3, "contact_atoms": 41, "contact_atoms_over_3.6_angstrom_from_the_semiconductors": 28, "structure_from_the_learned_potential": {"lattice_angstrom": [[6.377, 5.523, 0.0], [-7.971, 2.761, 0.0], [-1.864, -2.77, 38.806]], "species": ["Au", "Au", "Au", "Y", "Y", "Y", "Au", "Au", "Y", "Au", "Y", "Ga", "Ga", "Y", "N", "N", "N", "Ga", "N", "N", "N", "Ga", "Ga", "Y", "Ga", "Ga", "Ga", "N", "N", "N", "N", "N", "N", "Ga", "N", "Ga", "Ga", "Ga", "Ga", "Ga", "Ga", "Ga", "Ga", "Ga", "Ga", "N", "N", "N", "N", "N", "N", "N", "Ga", "Ga", "Ga", "Ga", "Ga", "Ga", "Ga", "N", "N", "N", "N", "N", "N", "N", "Ga", "Ga", "Ga", "Ga", "Ga", "Ga", "Ga", "N", "N", "N", "N", "N", "N", "N", "Ga", "Ga", "Ga", "Ga", "Ga", "Ga", "Ga", "N", "N", "N", "N", "N", "N", "N", "Ga", "Ga", "Ga", "Ga", "Ga", "Ga", "Ga", "N", "N", "N", "N", "N", "N", "N", "Ga", "Ga", "Ga", "Ga", "Ga", "Ga", "Ga", "N", "N", "N", "N", "N", "N", "N", "Ga", "Ga", "Ga", "Ga", "Ga", "Ga", "Y", "N", "N", "N", "N", "N", "N", "N", "Y", "Y", "Y", "Au", "Au", "Au", "Y", "Y", "Y", "Au", "Au", "Au", "Y", "Y", "Y", "Au", "Au", "Au", "Y", "Y", "Y", "Au", "Au", "Au", "Y", "Y", "Y"], "cartesian_positions_angstrom": [[-3.519, 5.52, -16.233], [-0.412, 1.842, -14.886], [1.18, 6.352, -15.902], [-3.243, 3.141, -14.624], [-1.436, 7.18, -14.659], [2.122, 3.372, -14.492], [4.175, 5.511, -13.37], [-0.726, 4.558, -13.565], [1.504, 6.341, -12.9], [-5.865, 3.684, -12.628], [-1.254, 2.433, -11.581], [1.801, 3.3, -11.484], [-1.555, 7.792, -11.69], [-3.166, 5.385, -11.512], [0.268, 3.389, -10.078], [1.77, 6.184, -10.515], [-1.217, 0.74, -10.067], [-4.474, 2.681, -10.718], [-2.766, 3.529, -10.398], [-1.384, 6.422, -10.228], [3.282, 3.583, -10.167], [3.589, 5.383, -10.828], [-0.045, 5.185, -10.808], [0.985, 1.218, -9.556], [-3.018, 3.692, -8.481], [-1.531, 6.448, -8.278], [3.235, 3.599, -8.237], [-4.862, 2.803, -8.788], [3.193, 5.502, -7.596], [0.089, 5.512, -7.609], [-3.115, 5.466, -7.606], [0.159, -0.009, -7.514], [-1.589, 2.737, -7.538], [1.646, 6.354, -8.47], [1.676, 2.613, -7.509], [-1.544, 0.87, -8.122], [0.069, 3.633, -8.11], [-5.833, 3.378, -7.24], [-4.756, 2.745, -5.365], [-3.164, 5.492, -5.597], [-1.598, 2.763, -5.55], [0.026, 5.546, -5.581], [-0.024, -0.01, -5.49], [1.596, 2.783, -5.481], [3.178, 5.512, -5.579], [-6.454, 3.723, -4.793], [3.222, 3.673, -4.928], [-3.155, 3.689, -4.863], [-1.584, 6.427, -4.925], [-1.62, 0.92, -4.922], [-0.008, 3.705, -4.93], [1.61, 6.408, -4.869], [-6.377, 3.682, -2.917], [3.188, 3.682, -2.917], [-3.188, 3.682, -2.917], [-1.594, 6.443, -2.917], [-1.594, 0.92, -2.917], [0.0, 3.682, -2.917], [1.594, 6.443, -2.917], [-4.783, 2.761, -2.277], [-3.188, 5.522, -2.277], [-1.594, 2.761, -2.277], [0.0, 5.522, -2.277], [0.0, 0.0, -2.277], [1.594, 2.761, -2.277], [3.188, 5.522, -2.277], [-4.783, 2.761, -0.32], [-3.188, 5.522, -0.32], [-1.594, 2.761, -0.32], [0.0, 5.522, -0.32], [0.0, 0.0, -0.32], [1.594, 2.761, -0.32], [3.188, 5.522, -0.32], [-6.377, 3.682, 0.32], [3.188, 3.682, 0.32], [-3.188, 3.682, 0.32], [-1.594, 6.443, 0.32], [-1.594, 0.92, 0.32], [0.0, 3.682, 0.32], [1.594, 6.443, 0.32], [-6.377, 3.682, 2.277], [3.188, 3.682, 2.277], [-3.188, 3.682, 2.277], [-1.594, 6.443, 2.277], [-1.594, 0.92, 2.277], [0.0, 3.682, 2.277], [1.594, 6.443, 2.277], [-4.783, 2.761, 2.917], [-3.188, 5.522, 2.917], [-1.594, 2.761, 2.917], [0.0, 5.522, 2.917], [0.0, 0.0, 2.917], [1.594, 2.761, 2.917], [3.188, 5.522, 2.917], [-4.785, 2.765, 4.863], [-3.188, 5.528, 4.86], [-1.588, 2.764, 4.865], [-0.0, 5.522, 4.861], [0.001, 0.002, 4.859], [1.593, 2.767, 4.87], [3.191, 5.525, 4.862], [-6.383, 3.681, 5.508], [3.193, 3.686, 5.509], [-3.186, 3.686, 5.501], [-1.592, 6.446, 5.513], [-1.591, 0.919, 5.517], [-0.002, 3.69, 5.523], [1.592, 6.443, 5.507], [1.583, 6.442, 7.442], [-3.173, 3.692, 7.433], [3.167, 3.682, 7.45], [-1.586, 6.449, 7.45], [-1.587, 0.905, 7.458], [-6.384, 3.704, 7.449], [0.013, 3.684, 7.475], [-4.774, 2.772, 8.056], [3.176, 5.53, 8.1], [-1.596, 2.749, 8.087], [-3.187, 5.537, 8.102], [1.596, 2.763, 8.098], [-0.01, 5.539, 8.148], [-1.583, 8.272, 8.143], [-4.718, 2.747, 9.959], [3.166, 5.599, 10.031], [-3.205, 5.549, 10.018], [-1.632, 2.695, 10.011], [0.003, 5.59, 10.097], [-1.563, 8.235, 10.086], [1.601, 2.752, 10.388], [-3.197, 3.698, 10.716], [1.603, 6.481, 10.76], [-1.56, 0.901, 10.738], [-0.251, 3.81, 10.818], [3.419, 3.861, 10.882], [-6.324, 3.374, 10.883], [-1.65, 6.419, 10.965], [-1.702, 4.432, 12.291], [4.617, 4.878, 12.44], [-5.605, 2.211, 12.617], [-0.03, 0.576, 14.588], [1.621, 5.621, 14.602], [-3.53, 4.624, 14.623], [1.736, 2.776, 15.154], [-2.593, 1.949, 15.282], [-1.124, 6.181, 15.508], [-5.429, 2.8, 16.321], [4.067, 4.52, 16.02], [-0.583, 3.58, 16.866], [-3.293, 4.522, 17.606], [-0.264, 0.678, 17.608], [1.681, 5.621, 17.574], [-2.709, 1.8, 19.036], [-1.087, 6.292, 18.785], [1.962, 2.688, 18.204], [4.056, 4.364, 19.733], [-0.457, 3.576, 19.84], [-5.46, 2.851, 19.689], [-3.254, 4.355, 20.963], [0.01, 0.915, 21.028], [1.456, 5.598, 20.866], [-2.626, 1.498, 22.097], [-1.356, 6.375, 21.933], [2.143, 2.948, 22.266]]}, "structure_relaxed_in_r2scan": {"lattice_angstrom": [[6.377, 5.523, 0.0], [-7.971, 2.761, 0.0], [-1.919, -2.728, 38.82]], "species": ["Au", "Au", "Au", "Y", "Y", "Y", "Au", "Au", "Y", "Au", "Y", "Ga", "Ga", "Y", "N", "N", "N", "Ga", "N", "N", "N", "Ga", "Ga", "Y", "Ga", "Ga", "Ga", "N", "N", "N", "N", "N", "N", "Ga", "N", "Ga", "Ga", "Ga", "Ga", "Ga", "Ga", "Ga", "Ga", "Ga", "Ga", "N", "N", "N", "N", "N", "N", "N", "Ga", "Ga", "Ga", "Ga", "Ga", "Ga", "Ga", "N", "N", "N", "N", "N", "N", "N", "Ga", "Ga", "Ga", "Ga", "Ga", "Ga", "Ga", "N", "N", "N", "N", "N", "N", "N", "Ga", "Ga", "Ga", "Ga", "Ga", "Ga", "Ga", "N", "N", "N", "N", "N", "N", "N", "Ga", "Ga", "Ga", "Ga", "Ga", "Ga", "Ga", "N", "N", "N", "N", "N", "N", "N", "Ga", "Ga", "Ga", "Ga", "Ga", "Ga", "Ga", "N", "N", "N", "N", "N", "N", "N", "Ga", "Ga", "Ga", "Ga", "Ga", "Ga", "Y", "N", "N", "N", "N", "N", "N", "N", "Y", "Y", "Y", "Au", "Au", "Au", "Y", "Y", "Y", "Au", "Au", "Au", "Y", "Y", "Y", "Au", "Au", "Au", "Y", "Y", "Y", "Au", "Au", "Au", "Y", "Y", "Y"], "cartesian_positions_angstrom": [[-3.468, 5.468, -16.244], [-0.346, 1.817, -14.762], [1.236, 6.268, -15.939], [-3.181, 3.1, -14.578], [-1.404, 7.108, -14.751], [2.168, 3.409, -14.482], [4.249, 5.465, -13.341], [-0.656, 4.537, -13.51], [1.559, 6.327, -12.9], [-5.8, 3.704, -12.667], [-1.275, 2.401, -11.544], [1.822, 3.285, -11.476], [-1.357, 7.648, -11.901], [-3.136, 5.415, -11.468], [0.287, 3.354, -10.073], [1.788, 6.173, -10.479], [-1.291, 0.769, -9.989], [-4.456, 2.674, -10.734], [-2.77, 3.551, -10.371], [-1.327, 6.454, -10.214], [3.301, 3.588, -10.149], [3.595, 5.384, -10.82], [-0.0, 5.177, -10.786], [0.914, 1.071, -9.63], [-3.033, 3.691, -8.465], [-1.523, 6.44, -8.271], [3.228, 3.607, -8.235], [-4.888, 2.804, -8.796], [3.18, 5.5, -7.56], [0.09, 5.487, -7.601], [-3.118, 5.476, -7.592], [0.159, -0.01, -7.488], [-1.59, 2.747, -7.508], [1.64, 6.355, -8.466], [1.683, 2.617, -7.482], [-1.572, 0.883, -8.098], [0.078, 3.598, -8.133], [-5.856, 3.416, -7.267], [-4.759, 2.75, -5.385], [-3.168, 5.495, -5.599], [-1.597, 2.768, -5.544], [0.021, 5.537, -5.593], [-0.022, -0.017, -5.491], [1.598, 2.784, -5.482], [3.173, 5.513, -5.571], [-6.452, 3.721, -4.789], [3.219, 3.676, -4.91], [-3.16, 3.691, -4.855], [-1.584, 6.423, -4.912], [-1.618, 0.918, -4.909], [-0.004, 3.705, -4.909], [1.601, 6.414, -4.864], [-6.377, 3.682, -2.917], [3.188, 3.682, -2.917], [-3.188, 3.682, -2.917], [-1.594, 6.443, -2.917], [-1.594, 0.92, -2.917], [0.0, 3.682, -2.917], [1.594, 6.443, -2.917], [-4.783, 2.761, -2.277], [-3.188, 5.522, -2.277], [-1.594, 2.761, -2.277], [0.0, 5.522, -2.277], [0.0, 0.0, -2.277], [1.594, 2.761, -2.277], [3.188, 5.522, -2.277], [-4.783, 2.761, -0.32], [-3.188, 5.522, -0.32], [-1.594, 2.761, -0.32], [0.0, 5.522, -0.32], [0.0, 0.0, -0.32], [1.594, 2.761, -0.32], [3.188, 5.522, -0.32], [-6.377, 3.682, 0.32], [3.188, 3.682, 0.32], [-3.188, 3.682, 0.32], [-1.594, 6.443, 0.32], [-1.594, 0.92, 0.32], [0.0, 3.682, 0.32], [1.594, 6.443, 0.32], [-6.377, 3.682, 2.277], [3.188, 3.682, 2.277], [-3.188, 3.682, 2.277], [-1.594, 6.443, 2.277], [-1.594, 0.92, 2.277], [0.0, 3.682, 2.277], [1.594, 6.443, 2.277], [-4.783, 2.761, 2.917], [-3.188, 5.522, 2.917], [-1.594, 2.761, 2.917], [0.0, 5.522, 2.917], [0.0, 0.0, 2.917], [1.594, 2.761, 2.917], [3.188, 5.522, 2.917], [-4.787, 2.763, 4.873], [-3.19, 5.527, 4.869], [-1.588, 2.76, 4.875], [-0.003, 5.517, 4.87], [0.001, -0.0, 4.869], [1.589, 2.764, 4.877], [3.189, 5.521, 4.872], [-6.383, 3.683, 5.508], [3.187, 3.682, 5.507], [-3.186, 3.685, 5.492], [-1.594, 6.444, 5.507], [-1.592, 0.915, 5.51], [-0.001, 3.685, 5.524], [1.59, 6.44, 5.498], [1.582, 6.438, 7.446], [-3.175, 3.689, 7.436], [3.162, 3.674, 7.466], [-1.59, 6.449, 7.459], [-1.588, 0.901, 7.466], [-6.39, 3.704, 7.47], [0.015, 3.678, 7.497], [-4.776, 2.769, 8.035], [3.176, 5.525, 8.086], [-1.599, 2.746, 8.079], [-3.189, 5.531, 8.082], [1.595, 2.759, 8.136], [-0.009, 5.535, 8.126], [-1.588, 8.271, 8.136], [-4.723, 2.737, 9.949], [3.171, 5.592, 10.034], [-3.207, 5.547, 10.019], [-1.645, 2.696, 10.02], [0.003, 5.593, 10.096], [-1.575, 8.229, 10.114], [1.597, 2.749, 10.474], [-3.213, 3.694, 10.701], [1.607, 6.476, 10.73], [-1.57, 0.907, 10.737], [-0.259, 3.812, 10.807], [3.425, 3.865, 10.888], [-6.317, 3.359, 10.877], [-1.65, 6.405, 10.898], [-1.715, 4.45, 12.289], [4.547, 4.932, 12.497], [-5.522, 2.238, 12.627], [-0.014, 0.566, 14.559], [1.652, 5.619, 14.55], [-3.508, 4.624, 14.601], [1.748, 2.763, 15.093], [-2.592, 1.932, 15.342], [-1.098, 6.187, 15.482], [-5.42, 2.842, 16.405], [4.068, 4.495, 16.083], [-0.57, 3.574, 16.825], [-3.235, 4.539, 17.598], [-0.246, 0.652, 17.614], [1.647, 5.648, 17.582], [-2.704, 1.792, 19.058], [-1.102, 6.314, 18.956], [1.995, 2.703, 18.068], [4.024, 4.329, 19.71], [-0.401, 3.54, 19.812], [-5.432, 2.904, 19.697], [-3.183, 4.346, 20.946], [0.035, 0.916, 21.036], [1.441, 5.608, 20.85], [-2.625, 1.442, 22.117], [-1.336, 6.388, 21.972], [2.151, 2.986, 22.311]]}}], "notes_on_the_results": {"notes": ["in cell 1 one or more of the contact's atoms have at least four N neighbours, as in their nitride, which the mixed layer's thickness can miss; the barrier is that of this reacted interface", "in its cell the two crystals have mixed, so the interface isn't abrupt: the barrier there is that of the mixed layer found, and not of the contact's own crystal and face, and the interface energy includes the heat of that reaction, as far as this thin cell and short search let it go", "the search could add or remove atoms at the chemical potentials given, as if from a reservoir, and the interface energy includes what that gained; had the two crystals been their only source, with pure elements left over, the same cells would give 1.46 J/m², or less if those elements reacted in turn"]}, "run_times": ["structure search with the learned potential PET-MAD (163 atoms): 566 s on 16 vCPUs (AMD EPYC).", "r²SCAN relaxation in our DFT code (163 atoms): 330 s on 16 vCPUs (Intel Xeon).", "r²SCAN single point in our DFT code (163 atoms): 1,126 s on 16 vCPUs (Intel Xeon)."]}